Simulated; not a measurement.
{"formula": "Bi2O2(C4O4)", "space_group": "C2/m", "property": "lattice thermal conductivity", "of": {"temperature_K": 300}, "method": {"name": "the phonons' Boltzmann equation by relaxation times, with three-phonon and isotope scattering, and wave-like tunnelling between branches, on forces from r²SCAN+rVV10", "program": "The DFT code and phono3py 4.13, with our own scripts for the force constants", "known_error": "In our tests near 300 K, some in PBEsol, crystals that were too anharmonic for this method or had imaginary modes came out at 0.3 to 4 times the measured value."}, "notes": ["The crystal is taken as perfectly ordered, and any mixing of its elements on one kind of site, as in a solid solution, would usually lower the conductivity, and greatly if their masses differ widely.", "An element's sites are numbered in the order in which the structure lists them.", "Wavevectors q are in the reciprocal axes of the conventional cell.", "The vibrations are calculated without spin–orbit coupling, which can shift them with such heavy atoms.", "The remaining notes are on the crystal's structure and ground state.", "Without spin–orbit coupling, a wide gap in r²SCAN+rVV10 of an oxide of Bi is typically within about 10% of the measured edge of absorption."], "caution": "Some of these results are doubtful; see the notes after them.", "values": {"conductivity_W_per_m_K": null}, "structure": {"cell": {"a": 9.633, "b": 7.889, "c": 4.295, "beta": 95.43}, "sites": [["Bi", "4i", 0.1463, 0, 0.2928], ["C", "8j", 0.0569, 0.4071, 0.1263], ["O", "4i", 0.0743, 0, 0.766], ["O", "8j", 0.1317, 0.305, 0.2895]], "relaxed_in": "r²SCAN+rVV10", "starting_structure": "a calculated one from the Open Quantum Materials Database"}, "ground_state": {"method": "r²SCAN+rVV10", "program": "dft", "energy_above_hull_meV_per_atom": 274, "magnetic_order": "none"}, "notes_on_the_results": {"notes": ["The conductivity isn't settled, since the fitted force constants give imaginary phonons, among them a long sound wave of 3i cm⁻¹ at q = (1/6, 0, −1/12) (in the Brillouin zone of C2/m), moving the atoms mostly along b, with 72% of its kinetic energy on Bi and 20% on O (13% on O2), which may be the fit's error or a real instability.", "With the imaginary modes simply left out, phono3py gives 2.6 W/(m K) at 300 K, as a mean over directions, with principal values from 0.96 to 4.0. That is by relaxation times and tunnelling, and without four-phonon scattering. It may be far off, and counts as no value. In our test in DFT, five real crystals with modes of up to 110i cm⁻¹ came out at 0.3 to 1.9 times their measured conductivities.", "A separate calculation of its harmonic spectrum, by frozen waves, found no imaginary mode at its own wavevectors."]}, "run_times": {"this_property": ["Drawing of randomly displaced supercells: 2 s on 4 vCPUs (AMD EPYC).", "r²SCAN+rVV10 single point, 86 runs: from 6 s (60 atoms, 4 k-points) to 17 s (60 atoms, 2×2×2 k-mesh) on 16 vCPUs (AMD EPYC), summing to 15 min.", "r²SCAN+rVV10 single point, 36 runs: from 10 s (36 atoms, 4 k-points) to 20 s (36 atoms, 6 k-points) on 4 vCPUs (AMD EPYC), summing to 8.4 min.", "r²SCAN DFPT permittivity and Born charges with their ground state (12 atoms, 120 k-points, further k-points of its own for the field's response): 14 s on 16 vCPUs (AMD EPYC).", "phono3py, harmonic phonons, after a fit of force constants to given forces (12 atoms, 770 q-points): 69 s on 16 vCPUs (Intel Xeon).", "phono3py, phonon Boltzmann transport by relaxation times with three-phonon scattering, after a fit of force constants to given forces (12 atoms, 770 q-points): 3.3 min on 16 vCPUs (Intel Xeon).", "Together these used 5.7 vCPU-hours."]}}